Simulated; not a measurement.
{"formula": "Ba2CaPtO6", "space_group": "Fm-3m", "property": "optical response and colour of a metal", "method": {"name": "r²SCAN", "program": "dft", "known_error": "In our tests on 21 metals, its reflectance near 633 nm missed the measured one by 4 percentage points in the median, but by 19 to 28 in copper, TiN and AuAl₂, and in an earlier test by 38 in VN."}, "notes": ["The spectrum is that of independent particles, without local fields or spin–orbit coupling. The free electrons' damping isn't calculated, but taken as 0.1 eV. The transitions between bands are smeared by 0.1 eV, and their lifetimes, which would smooth peaks and dips, are left out.", "A reflectance is a flat surface's at normal incidence, and the colour is that of its mirror reflection in daylight. They and ε are means over polarisations. The film is free-standing and has that mean ε, and the sunlight is AM1.5G. The sphere is far smaller than the wavelength, and a value for a range is a mean over photon energy. The dip is the lowest clear local minimum from 390 to 750 nm, and its place is only rough.", "These are the figures of the magnetic order that is given, and can change much with that order. The plasma energy and colour can be far off if the moments are false.", "The lowest plasmon is taken as the first energy at which ε₁ rises through zero with an ε₂ under 2, or under 5 if that zero is sharp. The strongest peak of energy loss can lie far higher.", "The remaining notes are on the crystal's structure and ground state.", "Without a U, r²SCAN can turn an insulating oxide or halide with moments into a metal.", "The magnetic orders were compared without spin–orbit coupling, which is strong on Pt, and can change which is lowest.", "r²SCAN can give a metal moments that are too large, or that the real one lacks, and can choose the wrong order."], "caution": "The crystal's structure or ground state is in some doubt; see the notes after the results.", "structure": {"cell": {"a": 8.373}, "sites": [["Ba", "8c", 0.25, 0.25, 0.25], ["Ca", "4a", 0, 0, 0], ["Pt", "4b", 0.5, 0.5, 0.5], ["O", "24e", 0.268, 0, 0]], "relaxed_in": "r²SCAN", "starting_structure": "a calculated one from the Open Quantum Materials Database"}, "values": {"unscreened_plasma_energy_of_free_electrons_eV": 1.12, "lowest_plasmon_eV": 0.74, "interband_onset_eV": null, "width_of_clear_window_above_plasmon_eV": 0.0, "reflectance_percent": {"450 nm": 7, "550 nm": 7, "633 nm": 16, "650 nm": 20}, "permittivity_at_633_nm": {"ε1": 0.62, "ε2": 2.3}, "dip_in_reflectance": {"wavelength_nm": 500, "reflectance_percent": 3}, "interband_ε2": {"0.5 eV": 3.1, "0.75 eV": 1.3, "1 eV": 2.7, "1.25 eV": 2.9, "1.5 eV": 8.9, "2 eV": 2.1, "3 eV": 0.18, "5 eV": 3.8}, "colour_CIELAB": {"L*": 33, "a*": 22, "b*": 3, "C*": 23}, "sunlight_absorbed_by_an_opaque_piece_percent": 79, "daylight_through_a_10_nm_film_percent": 86, "absorption_of_a_small_sphere_in_water_um2_per_um3": {"400 to 700 nm": 9.2, "700 to 1350 nm": 10}, "mean_interband_ε2_from_800_to_2500_nm": 3.3}, "ground_state": {"method": "r²SCAN", "program": "dft", "energy_above_hull_meV_per_atom": 0, "magnetic_order": "ferromagnetic"}, "notes_on_the_results": {"notes": ["With the transitions between bands, the lowest plasmon lies at 0.74 eV, where the mean ε₁ rises through zero and ε₂, with the free electrons' part, is 1.6.", "Up to 8 eV, the mean ε₂ of the transitions between bands has local peaks of 9.1 at 1.5 eV, 0.72 at 3.3 eV, 6.1 at 5.4 eV and 8.1 at 6.8 eV. It is already over 1 at 0.3 eV, the lowest energy that is looked at, so no onset is given. But it falls under 1 higher up. Counting only energies below 5 eV, it stays there longest from 2.36 eV, and that stretch ends at 4.68 eV. It is over 1 at the plasmon, so no clear window, in which it would stay under 1, opens there.", "Between 0.5 and 5 eV, a small sphere of it in water absorbs with its most prominent peak at 0.65 eV, where its cross-section for each volume is 41 μm² per μm³ and ε is −3.3 + 1.7i. The sphere's plasmon needs ε₁ near −3.5 and a small ε₂.", "The remaining notes are on the crystal's structure and ground state.", "By the formula's charges, its Pt has four 5d electrons, and in an octahedron spin–orbit coupling usually leaves such an ion with no moment (J = 0). So the real crystal may well have no moments on Pt, and no order of them. In our tests K₂OsBr₆ and Ba₂YIrO₆ kept their moments even with the coupling, though both are really non-magnetic (Warzanowski et al., doi:10.1103/PhysRevB.108.125120, 2023; and Hammerath et al., arXiv:1707.06027, 2017)."]}, "run_times": {"this_property": ["r²SCAN single point with independent-particle optics (10 atoms, 1,024 k-points, 66 empty bands, spin-polarised): 31 min on 4 vCPUs (AMD EPYC)."]}}